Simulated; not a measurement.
{"material": "AlN with In on 16.7% of the cation sites, with the dopants filling adjacent basal planes in turn, stress-free", "wanted": "its permittivity, stiffness and piezoelectric constants", "series": ["AlN with 8 In on cation sites, in a cell of 48 formula units, stress-free: the dopants' arrangement changes", "AlN with 8 X on cation sites, in a cell of 48 formula units, with the dopants filling adjacent basal planes in turn, stress-free: the element X changes", "AlN with n In on cation sites, in a cell of 48 formula units, with the dopants filling adjacent basal planes in turn, stress-free: the number n changes"], "method": "Plane-wave PAW DFT in our DFT code, at 0 K, in a neutral periodic cell of 48 formula units, Al40In8N48, with a smooth cutoff centred at 570 eV (510 in HSE06). Structures were searched with the learned potential PET-MAD, and relaxed on the forces of r²SCAN+rVV10. The cell's a and c are relaxed, and it keeps its hexagonal shape. Values in r²SCAN, PBEsol, LDA and HSE06 are each relaxed again in that functional, on its own lattice. Gaps are between the last filled and the first empty level on four k-points that include Γ, after a search for lower electronic states. Optical permittivities and Born charges are by perturbation theory, on k-points that our DFT code refines. The ions' harmonic response, the stiffness and the Berry phases are by finite differences on the k-point (¼, ¼, ¼), and in HSE06 on those four points.", "definitions": "Permittivities are relative and at fixed strain, stiffnesses are at fixed field, and piezoelectric constants are the proper ones. All are those of one domain, with no part from moving walls, hopping defects or a change of phase. Axis 3 is c, from a cation to the anion that it bonds along c, and the tensors are averaged about it. d33f = e33/C33 and e31f = e31 − e33·C13/C33 are a clamped film's, kt² = e33²/(e33² + ε₀·ε33·C33), and the sound speed is the longitudinal one at open circuit. The effective polar frequency is that at which one vibration with all the Born charges' strength would give the ions' part of the permittivity. The shifts are means along axis 3, for a field or a strain along it, and linearity is tested only there. Coordinations are Hoppe's effective ones.", "known_errors": ["Mean errors of r²SCAN+rVV10 against measurements at room temperature, with marks that were set beforehand: undoped wurtzites' stiffness, 5% on 15 values (mark 10%); undoped wurtzites' piezoelectric constants, 17% on 6 values (mark 20%); undoped wurtzites' static permittivity, 8% on 5 values (mark 15%); AlScN's stiffness, 5% on 14 values (mark 10%) and 8% on 6 changes with doping (mark 50%); AlScN's piezoelectric constants e, 10% on 11 values (mark 20%) and 22% on 2 changes with doping (mark 50%); AlScN's piezoelectric constants d, 13% on 7 values (mark 30%); d33 in wurtzite alloys other than AlScN, 57% on 4 values (mark 30%), which misses; their gain in d33, 37% on 6 changes with doping (mark 50%); AlN alloys' coupling, 36% on 7 values (mark 30%) and 65% on 2 changes with doping (mark 50%), which misses; AlN alloys' sound speed, 6% on 5 values (mark 7%) and 20% on 3 changes with doping (mark 50%); AlN alloys' static permittivity, 19% on 8 values (mark 20%); wurtzites' optical permittivity, 12% on 11 values (mark 10%) and 37% on 5 changes with doping (mark 50%), which misses.", "For AlN and its alloys alone, the sizes were off by these amounts: static permittivity −35 to +15% (9 values); constants e −13 to +24% (14 values); constants d −22 to +28% (9 values); coupling −4 to +94% (7 values); stiffness −16 to +14% (19 values); optical permittivity −6 to −3% (3 values).", "Most alloys' measured values are films' or resonators', and laboratories differ by up to about half, so that error may not all be the method's. Strained films, GaN's piezoelectric constants and hosts other than AlN, GaN and ZnO weren't checked against measurements.", "Against denser k-meshes, in three alloys, the semilocal permittivities, stiffnesses and e33 moved by 0.2% at most, and the shears' e by under 2%.", "In 8 polar cells VASP, along our DFT code's patterns of shifts, differed on average by 12.6% in the ions' part of ε33, 1.2% in e33 and 0.3% in C33.", "In 12 nitride alloys, the standard deviation between two or three quasi-random arrangements was 0 to 8% in e33, 1 to 12% in d33f and 0 to 5% in ε33."], "phases": {"wurtzite": {"static_permittivity_33": {"r²SCAN+rVV10": 9.57, "r²SCAN": 9.61, "PBEsol": 10.28, "LDA": 9.97, "HSE06": 9.48}, "static_permittivity_11": {"r²SCAN+rVV10": 8.5, "r²SCAN": 8.53, "PBEsol": 9.05, "LDA": 8.8, "HSE06": 8.39}, "optical_permittivity_33": {"r²SCAN+rVV10": 4.83, "r²SCAN": 4.81, "PBEsol": 5.28, "LDA": 5.15, "HSE06": 4.68}, "optical_permittivity_11": {"r²SCAN+rVV10": 4.59, "r²SCAN": 4.57, "PBEsol": 5.0, "LDA": 4.88, "HSE06": 4.46}, "e33_C_per_m2": {"r²SCAN+rVV10": 1.3, "r²SCAN": 1.25, "PBEsol": 1.35, "LDA": 1.41, "HSE06": 1.31}, "e31_C_per_m2": {"r²SCAN+rVV10": -0.56, "r²SCAN": -0.54, "PBEsol": -0.58, "LDA": -0.61, "HSE06": -0.56}, "e15_C_per_m2": {"r²SCAN+rVV10": -0.39, "r²SCAN": -0.37, "PBEsol": -0.39, "LDA": -0.41, "HSE06": -0.38}, "d33_pm_per_V": {"r²SCAN+rVV10": 4.8, "r²SCAN": 4.6, "PBEsol": 5.4, "LDA": 5.4, "HSE06": 4.9}, "d31_pm_per_V": {"r²SCAN+rVV10": -2.2, "r²SCAN": -2.1, "PBEsol": -2.5, "LDA": -2.5, "HSE06": -2.2}, "d15_pm_per_V": {"r²SCAN+rVV10": -4.0, "r²SCAN": -3.7, "PBEsol": -4.4, "LDA": -4.4, "HSE06": -3.8}, "d33f_pm_per_V": {"r²SCAN+rVV10": 3.5, "r²SCAN": 3.4, "PBEsol": 3.92, "LDA": 3.88, "HSE06": 3.57}, "e31f_C_per_m2": {"r²SCAN+rVV10": -0.93, "r²SCAN": -0.89, "PBEsol": -0.99, "LDA": -1.04, "HSE06": -0.94}, "thickness_coupling_kt2_percent": {"r²SCAN+rVV10": 5.1, "r²SCAN": 4.8, "PBEsol": 5.5, "LDA": 5.8, "HSE06": 5.3}, "C33_GPa": {"r²SCAN+rVV10": 370, "r²SCAN": 368, "PBEsol": 344, "LDA": 362, "HSE06": 368}, "C11_GPa": {"r²SCAN+rVV10": 357, "r²SCAN": 355, "PBEsol": 333, "LDA": 349, "HSE06": 358}, "C12_GPa": {"r²SCAN+rVV10": 130, "r²SCAN": 127, "PBEsol": 126, "LDA": 133, "HSE06": 130}, "C13_GPa": {"r²SCAN+rVV10": 107, "r²SCAN": 104, "PBEsol": 104, "LDA": 110, "HSE06": 108}, "C44_GPa": {"r²SCAN+rVV10": 98, "r²SCAN": 98, "PBEsol": 90, "LDA": 94, "HSE06": 100}, "sound_speed_along_c_km_per_s": {"r²SCAN+rVV10": 9.7, "r²SCAN": 9.68, "PBEsol": 9.4, "LDA": 9.55, "HSE06": 9.69}, "gap_eV": {"r²SCAN+rVV10": 2.72, "r²SCAN": 2.74, "PBEsol": 2.21, "LDA": 2.38, "HSE06": 3.56}, "lattice_constants_A": {"r²SCAN+rVV10": [3.169, 5.13], "r²SCAN": [3.174, 5.137], "PBEsol": [3.177, 5.138], "LDA": [3.151, 5.098], "HSE06": [3.171, 5.122]}, "what_explains_them_in_r²SCAN+rVV10": {"c_over_a": 1.619, "mean_u": 0.3777, "least_and_most_buckling_of_a_column_A": [0.53, 0.7], "volume_per_cation_site_A3": 22.31, "density_g_per_cm3": 4.141, "by_element": {"Al": {"coordination": 4.0, "bond_A": 1.906, "bader_charge_e": 2.5, "born_charge_11_33_e": [2.54, 2.78], "shift_against_N_pm_per_MV_per_cm": 0.21, "shift_against_N_pm_per_percent_of_strain": 0.86}, "In": {"coordination": 4.0, "bond_A": 2.088, "bader_charge_e": 1.54, "born_charge_11_33_e": [2.68, 2.47], "shift_against_N_pm_per_MV_per_cm": 0.23, "shift_against_N_pm_per_percent_of_strain": 1.17}, "N": {"coordination": 3.9, "bond_A": 1.924, "bader_charge_e": -2.34, "born_charge_11_33_e": [-2.57, -2.73]}}, "effective_polar_frequency_11_33_per_cm": [619, 604], "ions'_part_of_the_permittivity_33": {"linear": 4.74, "between fields of ±1 MV/cm": 4.74}, "with_the_ions_clamped": {"e33_C_per_m2": -0.52, "C33_GPa": 456}, "ions'_part_of_e33_C_per_m2": {"linear": 1.82, "between strains of ±0.5%": 1.82}}}}, "changes": {"from": "AlN with In on 16.7% of the cation sites, stress-free", "the wurtzite phase's static permittivity along c": {"r²SCAN+rVV10": -0.21, "r²SCAN": -0.21, "PBEsol": -0.15, "LDA": -0.15, "HSE06": -0.21, "methods_agree_on_the_sign": "yes"}, "the wurtzite phase's e33, in C/m²": {"r²SCAN+rVV10": -0.07, "r²SCAN": -0.07, "PBEsol": -0.05, "LDA": -0.04, "HSE06": -0.06, "methods_agree_on_the_sign": "yes"}, "the wurtzite phase's d33 with its plane clamped, in pm/V": {"r²SCAN+rVV10": -0.3, "r²SCAN": -0.27, "PBEsol": -0.22, "LDA": -0.22, "HSE06": -0.22, "methods_agree_on_the_sign": "yes"}, "the wurtzite phase's thickness coupling kt², in %": {"r²SCAN+rVV10": -0.6, "r²SCAN": -0.5, "PBEsol": -0.4, "LDA": -0.4, "HSE06": -0.4, "methods_agree_on_the_sign": "yes"}, "the wurtzite phase's C33, in GPa": {"r²SCAN+rVV10": 9, "r²SCAN": 9, "PBEsol": 7, "LDA": 7, "HSE06": 8, "methods_agree_on_the_sign": "yes"}}, "r²SCAN+rVV10_structure_of_the_wurtzite_phase": {"cell_A": [[9.507, 0.0, 0.0], [0.0, 10.977, 0.0], [0.0, 0.0, 10.26]], "fractional_positions": {"Al": "0.9990 0.0072 0.9963; 0.1620 0.2468 0.9964; 0.9995 0.1671 0.2475; 0.1666 0.4141 0.2598; 0.9997 0.0031 0.4997; 0.1643 0.2484 0.4995; 0.9994 0.1674 0.7477; 0.1653 0.4132 0.7398; 0.0001 0.6656 0.2655; 0.1641 0.9186 0.2601; 0.9985 0.4973 0.4994; 0.1660 0.7518 0.5006; 0.0002 0.6657 0.7356; 0.1639 0.9196 0.7403; 0.3318 0.1685 0.2596; 0.5019 0.4181 0.2591; 0.3323 0.0012 0.5006; 0.5003 0.2507 0.5000; 0.3310 0.1681 0.7404; 0.5019 0.4181 0.7405; 0.3328 0.6667 0.2653; 0.5001 0.9167 0.2658; 0.3328 0.4985 0.5003; 0.5014 0.7487 0.5012; 0.3322 0.6669 0.7363; 0.5009 0.9166 0.7362; 0.8349 0.2498 0.9964; 0.6685 0.1681 0.2600; 0.8309 0.4149 0.2538; 0.6684 0.0010 0.5002; 0.8353 0.2500 0.4991; 0.6693 0.1677 0.7398; 0.8313 0.4145 0.7444; 0.6696 0.4959 0.9956; 0.6674 0.6642 0.2597; 0.8361 0.9175 0.2601; 0.6681 0.4987 0.5000; 0.8329 0.7505 0.5005; 0.6683 0.6638 0.7407; 0.8359 0.9186 0.7402", "In": "0.9965 0.4930 0.0022; 0.1628 0.7561 0.0029; 0.3312 0.0030 0.0023; 0.5024 0.2530 0.0002; 0.3305 0.4967 0.0010; 0.5036 0.7448 0.0022; 0.6722 0.0028 0.0037; 0.8359 0.7510 0.0016", "N": "0.9998 0.9994 0.1885; 0.1677 0.2502 0.1886; 0.9994 0.1671 0.4345; 0.1662 0.4143 0.4440; 0.9995 0.0041 0.6830; 0.1635 0.2477 0.6829; 0.9978 0.1692 0.9385; 0.1642 0.3982 0.9223; 0.0002 0.4997 0.2115; 0.1662 0.7503 0.2130; 0.9998 0.6656 0.4487; 0.1647 0.9187 0.4440; 0.9982 0.4970 0.6847; 0.1660 0.7528 0.6837; 0.0018 0.6612 0.9153; 0.1499 0.9296 0.9227; 0.3338 0.0001 0.2121; 0.5003 0.2504 0.2104; 0.3322 0.1680 0.4441; 0.5013 0.4175 0.4436; 0.3326 0.0010 0.6853; 0.5001 0.2502 0.6858; 0.3194 0.1767 0.9234; 0.5140 0.4266 0.9225; 0.3328 0.5005 0.2113; 0.4999 0.7500 0.2124; 0.3329 0.6665 0.4485; 0.5002 0.9167 0.4490; 0.3321 0.4981 0.6849; 0.5021 0.7484 0.6849; 0.3292 0.6676 0.9165; 0.5023 0.9169 0.9176; 0.6667 0.9998 0.2128; 0.8317 0.2497 0.1881; 0.6682 0.1679 0.4444; 0.8317 0.4150 0.4391; 0.6684 0.0010 0.6845; 0.8361 0.2499 0.6837; 0.6825 0.1743 0.9220; 0.8187 0.4058 0.9303; 0.6664 0.5001 0.1890; 0.8344 0.7496 0.2116; 0.6675 0.6647 0.4438; 0.8354 0.9175 0.4441; 0.6687 0.4985 0.6825; 0.8325 0.7513 0.6850; 0.6724 0.6494 0.9236; 0.8504 0.9251 0.9229"}}, "run_times": ["one phase's search with PET-MAD, and its r²SCAN+rVV10 relaxations in our DFT code, 2 runs (96 atoms): 101 to 213 s each on 8 vCPUs (AMD EPYC).", "r²SCAN+rVV10 relaxations and responses to fields and strains, for 1 phase, in our DFT code (96 atoms): 60 s on one H200.", "the phases relaxed again in r²SCAN, in our DFT code, with steps from PET-MAD (96 atoms): 52 s on 8 vCPUs (AMD EPYC).", "r²SCAN relaxations and responses to fields and strains, for 1 phase, in our DFT code (96 atoms): 32 s on one H200.", "the phases relaxed again in PBEsol, in our DFT code, with steps from PET-MAD (96 atoms): 42 s on 8 vCPUs (AMD EPYC).", "PBEsol relaxations and responses to fields and strains, for 1 phase, in our DFT code (96 atoms): 29 s on one H200.", "the phases relaxed again in LDA, in our DFT code, with steps from PET-MAD (96 atoms): 33 s on 8 vCPUs (AMD EPYC).", "LDA relaxations and responses to fields and strains, for 1 phase, in our DFT code (96 atoms): 25 s on one H200.", "HSE06 relaxations and responses to fields and strains, for 1 phase, in our DFT code (96 atoms): 107 s on one H200."]}